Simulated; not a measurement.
{"what": "Modifying a surface, as before an etch: added S, on bare ZrN(100)", "coverage": "1 S atom in the cell, which is 1.2 per nm², or 1/8 for each (1×1) cell of the unreconstructed face", "series": "The coverage changes, through 1, 2, 4, 6, 8, 12 and 16 in the cell.", "method": "Plane-wave PAW DFT in our DFT code, with a smooth cutoff centred on 570 eV, a shifted 4×4 mesh, a dipole correction, and Gaussian smearing of 0.2 eV, extrapolated to zero. Slabs and gases were relaxed in r²SCAN+rVV10. RPBE and rev-vdW-DF2 are single points on the r²SCAN+rVV10 structures and lattice, and of those only rev-vdW-DF2 has dispersion. The cell keeps the untreated lattice, so a modified layer can be strained. Energies have no zero-point, thermal or spin–orbit terms, and none is a barrier. Each slab's energy had a search for lower electronic states, spin-polarised ones included. Each gas is the lowest of a few shapes, in each functional's own lowest spin, which needn't be the measured ground state.", "starting_surface": "Zr₃₂N₃₂, over 83.8 Å². The slab was cut from the bulk crystal, with 4 atomic layers. The lowest 2 are held at the bulk's places.", "search": "Basin hopping with short anneals, on the learned potentials PET-MAD-XS and PET-MAD-S (1.6), which have no spin, tried 6,272 structures, with the added atoms on the surface, in its bonds and beneath it. The lowest structures on like materials and with other added elements were also tried here, first on a learned potential. The surface's own atoms could move, but none was added or lost. A structure didn't count if a molecule had come off, if two like added atoms had bonded, if one lay among the held atoms, or if it stood over 6 Å above the starting top. DFT calculated 2 of them and relaxed 2, with PET-MAD-S choosing the optimiser's steps. DFT ranked them without spin, apart from the few that had a search for lower states. The lowest in this cell needn't be the real surface's form, nor one that it can reach.", "known_errors": "This surface's values haven't been checked against measurements. On elemental metals, r²SCAN+rVV10 overbound 14 measured adatoms by a mean 12% of their bonds (0.41 eV), and RPBE erred by 5%. Against nine measured enthalpies of reactions among main-group gases, the bare electronic energies were off by a mean 2% (0.16 eV) in r²SCAN+rVV10, 8% in RPBE, 5% in rev-vdW-DF2 and 2% in HSE06. Against four of tungsten's fluorides, which also lack spin–orbit coupling, r²SCAN+rVV10 overbound by a mean 7% (0.9 eV). Removal energies haven't been checked against measurements, and aren't etch rates. They can jump by several eV between coverages, with how well the hole heals. Of about 1,600 whose remaining atoms another calculation also reached, a fifth were over 10% lower with the rest in its lowest known form. RPBE's removal energies can be far below the others'. In one test each on Si, TiN and HfO₂, relaxing the slabs in RPBE at its own volume raised them by 1, 5 and 19% (up to 0.65 eV), which closed under a fifth of that difference. A second search, twice as hard and from another seed, ended over 0.05 eV a cell above or below the first in 3 of 78 plain overlayers, and in 33 of 76 rebuilt layers. Those 33 differed by a median 3% of the mean reaction energy (0.04 eV), and four by over 10%. On the same structures and one k-point, VASP differed from our DFT code by a mean 0.7% in both 173 reaction energies (0.01 eV) and 100 removal energies (0.03 eV).", "lowest_structure_in_r²SCAN+rVV10": "The added atoms lie on the surface, and break none of its back bonds.", "reaction_energies_eV (negative is downhill)": [{"reaction": "1/2 S₂(g) → S(surface)", "mean_from_the_starting_surface": {"r²SCAN+rVV10": -2.66, "RPBE": -1.96, "rev-vdW-DF2": -2.29}, "methods_on_its_sign": "they agree"}, {"reaction": "S(g) → S(surface)", "mean_from_the_starting_surface": {"r²SCAN+rVV10": -5.09, "RPBE": -4.3, "rev-vdW-DF2": -4.75}, "methods_on_its_sign": "they agree"}, {"reaction": "H₂S(g) → S(surface) + H₂(g)", "mean_from_the_starting_surface": {"r²SCAN+rVV10": -1.85, "RPBE": -1.19, "rev-vdW-DF2": -1.52}, "methods_on_its_sign": "they agree"}], "taking_off_an_atom": {"about": "The energy to take one atom of the surface into the gas, alone or with ligands from within 5 Å. PET-MAD-S ranked up to 12 unlike atoms that have enough within that reach, mostly with only their own and the nearest others, and DFT relaxed what the easiest of those left behind. That had no further search, so each value is an upper bound on its reaction's energy in this cell. A lone atom was taken from a modified site. Bonds and moves are net changes, since a like atom can drop into the hole. Only these products were tried.", "from_this_surface": [{"leaves_as": "Zr(g)", "its_unpaired_electrons_in_r²SCAN+rVV10": 4, "energy_eV": {"r²SCAN+rVV10": 9.12, "RPBE": 8.38, "rev-vdW-DF2": 9.74}, "methods_on_the_sign": "they agree", "bonds_cut": {"Zr–N": 5, "Zr–S": 1}, "atoms_tried": 1, "largest_move_of_the_rest_Å": 1.94}], "from_the_starting_surface": [{"leaves_as": "Zr(g)", "its_unpaired_electrons_in_r²SCAN+rVV10": 4, "energy_eV": {"r²SCAN+rVV10": 8.88, "RPBE": 8.31, "rev-vdW-DF2": 9.48}, "methods_on_the_sign": "they agree", "bonds_cut": {"Zr–N": 5}, "atoms_tried": 1, "largest_move_of_the_rest_Å": 0.18}]}, "the_modified_layer": {"about": "All in r²SCAN+rVV10, as means over each group. For the surface's own atoms, two numbers are the values before and after the modification. Bonds are judged by distance. A back bond joins two of the starting surface's atoms, other than H and terminal groups, and counts as broken once it's 25% longer or another atom has gone into it. ICOHP (more negative for a stronger covalent bond, and not a bond energy) and the bond order ICOBI come from our DFT code's own, still provisional projection, and compare only between bonds of the same elements. Bader's charges are left out where their basins are in doubt. Löwdin's depend on the projection, and show only trends.", "added_atoms": [{"atoms": "1 S, bonded to 2 Zr", "height_over_those_Å": 2.04, "Bader_charge_e": -1.16, "Löwdin_charge_e": -0.62, "S–Zr": {"length_Å": 2.569, "ICOHP_eV": -3.98, "ICOBI": 0.83}}], "lowest_and_highest_added_atom_over_the_starting_top_Å": [2.14, 2.14], "mean_distance_to_the_nearest_like_added_atom_Å": {"S": 9.15}, "the_surface's_atoms": [{"atoms": "2 Zr, bonded to 1 S of the added atoms", "rise_Å": 0.25, "Bader_charge_e": [1.99, 2.14], "change_of_Löwdin_charge_e": 0.1, "back_bonds_an_atom": {"before": 5.0, "kept": 5.0}, "kept_back_bonds": {"to": "N", "length_Å": [2.268, 2.333], "ICOHP_eV": [-3.69, -3.12], "ICOBI": [0.581, 0.482]}}], "broken_back_bonds_in_the_cell": 0}, "levels_eV": {"work_function_before_and_after": {"r²SCAN+rVV10": [2.29, 3.69], "RPBE": [2.13, 3.54], "rev-vdW-DF2": [2.72, 3.97]}, "its_change": {"r²SCAN+rVV10": 1.4, "RPBE": 1.42, "rev-vdW-DF2": 1.25}}, "other_structures": {"others_that_r²SCAN+rVV10_relaxed_to_within_0.01_to_0.2_eV_a_cell": 1, "some_with_other_sites_or_bonds (which needn't be the next lowest)": [{"r²SCAN+rVV10_energy_above_this_one_eV_a_cell": 0.17, "added_atoms": "1 S bonded to 1 Zr. Broken bonds of the surface's own: 0."}]}, "structure": {"about": "Relaxed in r²SCAN+rVV10, in Cartesian Å, and without its 32 deepest atoms.", "cell": [[9.154, 0.0, 0.0], [0.0, 9.154, 0.0], [0.0, 0.0, 26.0]], "added": ["S 3.43 1.15 11.06"], "others": ["Zr 2.33 2.25 9.02", "Zr 4.54 0.04 9.02", "N 9.15 6.86 8.91", "N 6.87 4.58 8.91", "N 4.56 6.90 8.91", "N 6.84 0.02 8.91", "N 2.30 4.55 8.91", "N 0.03 2.27 8.91", "Zr 6.86 6.87 8.78", "Zr 0.01 4.57 8.78", "Zr 6.87 2.30 8.77", "Zr 2.27 6.86 8.77", "Zr 9.15 9.14 8.77", "Zr 4.59 4.58 8.77", "N 4.67 2.38 8.70", "N 2.20 9.06 8.70", "N 2.30 2.28 6.69", "N 4.57 0.01 6.69", "N 6.87 2.29 6.62", "N 2.29 6.86 6.62", "N 9.15 9.15 6.62", "N 4.58 4.58 6.62", "N 0.01 4.57 6.61", "N 6.86 6.87 6.61", "Zr 9.15 6.86 6.57", "Zr 6.87 4.59 6.57", "Zr 6.84 0.00 6.57", "Zr 4.57 6.90 6.57", "Zr 0.03 2.29 6.57", "Zr 2.29 4.55 6.57", "Zr 2.31 0.02 6.55", "Zr 4.56 2.27 6.55"]}, "run_times": ["r²SCAN+rVV10 relaxation of the starting surface in our DFT code, with other functionals' single points (64 atoms): 1,320 s on 16 vCPUs (AMD EPYC).", "r²SCAN+rVV10 relaxations of a gas in our DFT code, with other functionals' single points, 5 runs (1 to 3 atoms): 29 to 671 s each on 8 vCPUs (AMD EPYC, Intel Xeon).", "relaxations with the treatment undone, on the learned potential PET-MAD-S (1.6): 15 s on 32 vCPUs (AMD EPYC 9755).", "r²SCAN+rVV10 relaxations of the surfaces that products leave behind, in our DFT code, with other functionals' single points, 2 runs (63 to 64 atoms): 654 to 904 s each on 32 vCPUs (AMD EPYC, Intel Xeon).", "basin hopping on the learned potentials PET-MAD-XS and PET-MAD-S (1.6), 2 runs (65 atoms): 428 to 586 s each on 16 vCPUs (AMD EPYC, Intel Xeon).", "r²SCAN+rVV10 relaxations of a coverage's candidates in our DFT code, with other functionals' single points (65 atoms): 1,317 s on 32 vCPUs (AMD EPYC).", "relaxations with a learned potential, and not DFT, 2 runs (65 atoms): 1 s each on one shared H100."]}